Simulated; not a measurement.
{"material": "amorphous Al₅₉Si₄₁ oxynitride with 27% N", "family": "amorphous high-κ oxides", "design": {"base": "Al", "second": "Si", "second_percent": 41, "third": null, "third_percent": 0, "fourth": null, "fourth_percent": 0, "nitrogen": 27}, "nominal_atomic_percent": {"Al": 23.58, "N": 16.21, "O": 43.83, "Si": 16.39}, "method": "The learned potential PET-MAD-S 1.6 cooled 6 melts of about 100 atoms (starting temperature 3900 to 4200 K) at 86 to 93 K/ps, with its pressure corrected to DFT's, to 45% of their starting temperature, and then to 300 K in a few ps. r²SCAN+rVV10 then relaxed each glass's atoms and volume at 0 K. Springs kept the hot anions from pairing. So fast a quench leaves more disorder than a real glass has, and the composition may really crystallise or unmix. VASP then calculated the cells in r²SCAN+rVV10 at one k-point, without spin. A cell counts as relaxed if no force is over 0.15 eV/Å. A learned potential proposes how the ions follow a strain or a field, and directions in which it slides are pinned. That can leave one cell's modulus a fifth too high. The moduli are Voigt's averages, an upper bound. Neighbours are counted within 1.32 times the cation's usual distance to its three nearest anions, and their means are over the cations. The mean bond length averages each kind of bond's median. The formation energy is from the elements' crystals and molecules, whose runs had their own cutoff and k-meshes, with no correction. The electrons' responses are plain r²SCAN's. The spectrum is of independent electrons on a finer mesh, with the empty bands raised by HSE06's shift. Tauc's line is fitted where α is 30,000 to 200,000 per cm, and no gap is given where it ends well below the cells' lowest transitions. The index is at 633 nm, from ε∞ in a finite field, with that spectrum's dispersion.", "check_against_measurements": {"summary": "Against measurements on dense films and bulk glasses of oxides and oxynitrides, this method's mean error, and its root-mean-square error in a change, were: density 1% low and 5% (45 cases); Young's modulus 18% low and 21% (29 cases); index 1% high and 3% (34 cases); dielectric constant κ 3% low and 37% (76 cases); Tauc gap 13% low and 23% (31 cases, and 1 with no value). Over amorphous materials of all sorts, they were 1% high and 2% for 50 bond lengths, and 1% high and 13% for 53 coordination numbers. No formation energy or thermal conductivity was compared.", "properties": {"density": {"bar": "met", "least_change_taken_as_resolved": "12%"}, "Young's modulus": {"bar": "missed, with an error in a change of 21% (23% among films), against a bar of 11% and 64% for predicting no change", "least_change_taken_as_resolved": "26%"}, "refractive index": {"bar": "missed, with an error in a change of 4.1% among films, against a bar of 3.5% and 19% for predicting no change", "least_change_taken_as_resolved": "7%"}, "dielectric constant κ": {"bar": "missed, with an error in a change of 37% (45% among films), against a bar of 15% and 90% for predicting no change", "least_change_taken_as_resolved": "57%"}, "Tauc gap": {"bar": "missed, with an error in a change of 23%, against a bar of 9% and 39% for predicting no change", "least_change_taken_as_resolved": "26%"}, "mean bond length": {"bar": "missed, with an error in a change of 2.7% among films, against a bar of 2% and 22% for predicting no change", "least_change_taken_as_resolved": "4%"}, "mean coordination number": {"bar": "missed, with an error in a change of 13% (15% among films), against a bar of 10% and 69% for predicting no change", "least_change_taken_as_resolved": "17%"}}}, "density_g_per_cm3": {"mean": 2.964, "standard_error": 0.047, "cells": 6}, "youngs_modulus_gpa": {"mean": 158.72, "standard_error": 5.653, "cells": 6}, "refractive_index": {"mean": 1.742, "standard_error": 0.011, "cells": 4}, "static_dielectric_constant": {"mean": 7.901, "standard_error": 0.45, "cells": 4}, "tauc_gap_ev": {"mean": 5.334, "standard_error": 0.088, "cells": 4}, "mean_coordination": {"mean": 4.234, "standard_error": 0.049, "cells": 6}, "mean_bond_length_angstrom": {"mean": 1.767, "standard_error": 0.005, "cells": 6}, "formation_energy_ev_per_atom": {"mean": -2.539, "standard_error": 0.01, "cells": 6}, "reuss_lower_bound_on_youngs_modulus_gpa": 147.178, "neighbours": {"Al": {"N": {"number": 1.255, "median_distance_angstrom": 1.888}, "O": {"number": 3.106, "median_distance_angstrom": 1.809}}, "N": {"Al": {"number": 1.825, "median_distance_angstrom": 1.888}, "Si": {"number": 1.546, "median_distance_angstrom": 1.708}}, "O": {"Al": {"number": 1.672, "median_distance_angstrom": 1.809}, "Si": {"number": 0.943, "median_distance_angstrom": 1.642}}, "Si": {"N": {"number": 1.531, "median_distance_angstrom": 1.708}, "O": {"number": 2.52, "median_distance_angstrom": 1.642}}}, "spectrum": {"note": "Near and below the gap it includes the defect states that so fast a quench leaves.", "photon_energy_ev": [4.3, 4.8, 5.3, 5.8, 6.3, 6.8, 7.3, 7.8, 8.3], "epsilon_2": [0.001, 0.02, 0.05, 0.09, 0.208, 0.446, 0.71, 1.08, 1.433]}, "notes_on_the_results": {"remarks": ["HSE06's highest filled and lowest empty levels at Γ, which may be a defect's, lie 4.40, 4.55, 4.03, 4.77 eV apart in the cells. It puts the six levels on each side of the gap 0.97 eV further apart, on average, than r²SCAN does.", "Tauc's line is fitted to the cells' mean r²SCAN spectrum of independent electrons, raised by that much, where α is 30,000 to 200,000 cm⁻¹. α first reaches 10,000 cm⁻¹ at 5.60 eV and 100,000 cm⁻¹ at 7.05 eV.", "The cells' own indices are 1.751, 1.762, 1.711, 1.743, and those cells' mean density is 2.963 g/cm³."]}, "run_times": ["melt and quench on the learned potential PET-MAD-S 1.6 (with VASP's single points, to correct its pressure), 6 runs (98 to 100 atoms): 6,114 to 7,013 s each on 4 vCPUs (AMD EPYC).", "r²SCAN+rVV10 relaxation in VASP, 6 runs (98 to 100 atoms): 169 to 444 s each on 16 vCPUs (AMD EPYC, Intel Xeon).", "r²SCAN response to a field in VASP, 4 runs (100 atoms): 515 to 1,081 s each on 16 vCPUs (AMD EPYC, Intel Xeon).", "r²SCAN+rVV10 force constants in VASP, 4 runs (100 atoms): 372 to 564 s each on 16 vCPUs (AMD EPYC).", "r²SCAN+rVV10 elastic constants in VASP, 6 runs (98 to 100 atoms): 516 to 932 s each on 16 vCPUs (AMD EPYC, Intel Xeon).", "HSE06 levels in VASP, 4 runs (100 atoms): 73 to 157 s each on 16 vCPUs (AMD EPYC, Intel Xeon).", "r²SCAN optical spectrum in VASP, 4 runs (100 atoms): 465 to 658 s each on 16 vCPUs (AMD EPYC)."]}